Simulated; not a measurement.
{"formula": "CeFe4P12", "space_group": "Im-3", "property": "point defect", "of": {"defect": "Se on P's site"}, "method": {"name": "DD-RSH-CAM supercell at one k-point, with the atoms held where r²SCAN left them after a search in PBEsol, and corrected for its size", "program": "VASP 6.6.1, with our DFT code for the band gap and the permittivities, and pydefect 0.10.1 for the correction", "known_error": "Seventeen donors' levels were 0.19 eV from measured ones on average, but the six deeper than 0.1 eV were 0.4 off and the worst 1.7."}, "notes": ["Charges from +1 to −1 were calculated, in a supercell of 68 atoms whose images lie 11.0 Å apart. There, at one mean-value k-point, away from Γ, VASP relaxed ten defect structures with PBEsol, and then, with r²SCAN, the best at each charge that the defect held. A relaxation stops, often at its first step in the second functional, once it is predicted to gain under 4 meV more in the first or 8 meV in the second, and that gain is counted. One that runs out of steps may have up to 50 meV left. The size correction (after Kumagai and Oba) uses a static permittivity of 38.", "The remaining notes are on the crystal's structure and ground state.", "r²SCAN leaves the 4f electron of trivalent Ce at the Fermi level, which can make an insulator a metal. A partly filled 4f shell has several states in r²SCAN, and a calculation can end in one that is up to 0.1 eV per atom above the lowest."], "caution": "Some of these results are doubtful; see the notes after them.", "structure": {"cell": {"a": 7.761}, "sites": [["Ce", "2a", 0, 0, 0], ["Fe", "8c", 0.25, 0.25, 0.25], ["P", "24g", 0, 0.151, 0.3513]], "relaxed_in": "r²SCAN", "starting_structure": "a calculated one from the Materials Project"}, "values": {"stable_charges": null, "transition_levels": null}, "ground_state": {"method": "r²SCAN", "program": "our DFT code", "energy_above_hull_meV_per_atom": 0, "magnetic_order": "none"}, "notes_on_the_results": {"notes": ["VASP then ran DD-RSH-CAM on three of the defect's structures and on the perfect cell, with the atoms held. Those are the states that were stable in r²SCAN or might become so, and the hybrid hasn't tested any other charge. The valence-band top is the perfect cell's highest level, moved by r²SCAN's step from its k-point to the true top, and the gap of 0.9 eV is DD-RSH-CAM's by our DFT code. DD-RSH-CAM's share of exact exchange falls from 100% at short range to 4% at long range, which is the inverse of the crystal's electronic permittivity, and is half way between at 0.3 Å. Where a band edge is made of d levels whose shell isn't full, DD-RSH-CAM's gap can be far too wide: by 1 to 3 eV in the monoxides from MnO to NiO (Liu et al., 2020, J. Phys.: Condens. Matter 32, 015502). In our tests it is 0.7 eV too wide in TiO₂, whose shell is empty, and in LiCoO₂, whose cobalt has no moment, it is 6.5 eV where HSE06 gives 4.2. Where a band edge is made of f levels, DD-RSH-CAM's gap can be far too wide. In our tests of CeO₂ and ThO₂, whose f shells are empty, it is 5.0 and 7.3 eV, where HSE06 gives 3.6 and 6.1.", "Its levels in DD-RSH-CAM aren't settled, since not every run finished soundly.", "Counting from the valence-band top, the study from r²SCAN's energies, in HSE06's gap of 1.2 eV, has (+1/0) at 0.90 eV. That puts (+1/0) 0.25 eV below HSE06's conduction-band bottom.", "These further numbers aren't settled. DD-RSH-CAM has only a state at a charge of +1, and so no level.", "The remaining notes are on the crystal's structure and ground state.", "At its size, the gap in r²SCAN is typically 20 to 40% too narrow, by our tests, and can be under half the real one."]}, "run_times": {"this_property": ["Our DFT code, r²SCAN DFPT permittivity and Born charges with their ground state (17 atoms, 6×6×6 k-mesh, 8×8×8 k-mesh for the field's response in a reduced basis): 3.1 min on 16 vCPUs (Intel Xeon).", "Our DFT code, RPA@r²SCAN dielectric matrix at one q-point with its ground state (17 atoms, 2 k-points, 975 empty bands, 150 eV screening cutoff): 14 s on 16 vCPUs (AMD EPYC).", "Our DFT code, DD-RSH-CAM single point (17 atoms, 4×4×4 k-mesh): 27 s on 16 vCPUs (AMD EPYC).", "Our DFT code, DD-RSH-CAM's screened stand-in single point with band energies (17 atoms, 4×4×4 k-mesh, bands at 1 k-point): 36 s on 16 vCPUs (AMD EPYC).", "Our DFT code, r²SCAN single point (17 atoms, 4×4×4 k-mesh): 22 s on 4 vCPUs (Intel Xeon Platinum 8175M).", "Our DFT code, HSE06 single point with band energies (17 atoms, 4×4×4 k-mesh, bands at 1 k-point): 54 s on 16 vCPUs (Intel Xeon).", "Our DFT code, r²SCAN single point with band energies (17 atoms, 5×5×5 k-mesh, bands at 4 k-points): 10 s on 4 vCPUs (Intel Xeon).", "Our DFT code, r²SCAN DFPT Γ-point phonons, permittivity and Born charges with their ground state (17 atoms, 6×6×6 k-mesh, 8×8×8 k-mesh for the field's response in a reduced basis): 9.9 min on 16 vCPUs (AMD EPYC).", "pydefect, finite-size charge corrections, 15 runs: 2 to 4 s each on 4 vCPUs (AMD EPYC), summing to 35 s.", "Its runs, timed or not, include those on the perfect crystal, and the semilocal search for the defect's structures."]}}